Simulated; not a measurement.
{"formula": "CeFe4Al8", "space_group": "I4/mmm", "property": "orbital make-up of the electronic states", "method": {"name": "r²SCAN, with Löwdin's projections of the states", "program": "our DFT code", "known_error": "In our tests on 61 crystals, our DFT code and VASP agreed within 0.05 eV on a centre and 1 point on a share nine times in ten, but another choice of orbitals often changes a share by 10 to 60% of itself, and typically moves a centre by 0.1 eV, or by 0.3 for an early metal's d and 0.7 for a metal's p."}, "notes": ["Our DFT code projects the states on free atoms' orbitals, made orthogonal by Löwdin's method, and our own script averages over energy, so counts and shares are approximate.", "A shell's centre is the mean energy of the middle 80% of its filled states, over all its element's atoms, and its marks are the means around their 10% and 90% points. Its count includes its share of the bonds, so a formally empty shell has one too.", "Energies are from the Fermi level, and states are counted down to −12 eV, or −17 for Ce 5d and Al 3p. A shell may have gaps between its marks, so its centre is a mean and needn't be a level. Weight in a distant band can pull a mark far out, and the centre too.", "Densities of states are of both spins, and are converged to about 5%, except beside narrow peaks and in dips. Those at the Fermi level are averaged over about 0.1 eV, so beside a steep edge they take in its tail.", "The rest of the states lies in shells that aren't named, such as most elements' outer s, or in no orbital, as between the atoms. Most metals' empty p shells aren't projected on, so their neighbours' counts and shares take in part of that weight.", "The d shell of Ce is wide enough to take in part of the neighbours' states, so its weight in the filled states and at the Fermi level can be too high.", "These states are calculated without spin–orbit coupling, which would split Ce 4f.", "The remaining notes are on the crystal's structure and ground state.", "r²SCAN leaves the 4f electron of trivalent Ce at the Fermi level, which can make an insulator a metal. A partly filled 4f shell has several states in r²SCAN, and a calculation can end in one that is up to 0.1 eV per atom above the lowest.", "r²SCAN can give a metal moments that are too large, or that the real one lacks, and can choose the wrong order."], "structure": {"cell": {"a": 8.799, "c": 4.982}, "sites": [["Ce", "2a", 0, 0, 0], ["Fe", "8f", 0.25, 0.25, 0.25], ["Al", "8i", 0.3451, 0, 0], ["Al", "8j", 0.2769, 0.5, 0]], "relaxed_in": "r²SCAN", "starting_structure": "a calculated one from the Materials Project"}, "values": {"filled_shells": {"Ce 5d": {"electrons_per_atom": 2.9, "centre_eV": -2.64, "lower_mark_eV": -6.2, "upper_mark_eV": -0.6}, "Ce 4f": {"electrons_per_atom": 1.0, "centre_eV": -0.6, "lower_mark_eV": -2.3, "upper_mark_eV": -0.1}, "Fe 3d": {"electrons_per_atom": 6.9, "centre_eV": -2.19, "lower_mark_eV": -4.1, "upper_mark_eV": -0.6}, "Al 3p": {"electrons_per_atom": 2.2, "centre_eV": -3.65, "lower_mark_eV": -7.8, "upper_mark_eV": -0.9}}, "states_at_the_fermi_level_per_eV_per_atom": 0.53, "mean_states_per_eV_per_atom_in_ranges_from_the_fermi_level": {"−1.5 to 0 eV": 0.72, "−0.3 to 0 eV": 0.6, "0 to 0.3 eV": 0.42, "0 to 1.5 eV": 1.05}, "shares_at_the_fermi_level_percent": {"Fe 3d": 41, "Al 3p": 27, "Ce 4f": 19, "Ce 5d": 4, "the rest": 9}, "states_at_the_fermi_level_per_eV_per_atom_of_its_element": {"Ce 5d": 0.28, "Ce 4f": 1.3, "Fe 3d": 0.7, "Al 3p": 0.23}}, "ground_state": {"method": "r²SCAN", "program": "our DFT code", "energy_above_hull_meV_per_atom": 0, "magnetic_order": "ferrimagnetic"}, "notes_on_the_results": {"notes": ["Within 1.5 eV of the Fermi level the density of states, per eV and atom and averaged over about 0.1 eV, is highest (2.02) at +0.70 eV. It stays above half of that from +0.43 to +1.08 eV. Within 1.5 eV of the Fermi level it is lowest (0.39) at +0.20 eV."]}, "run_times": {"this_property": ["Our DFT code, r²SCAN single point with density of states (13 atoms, 8×8×8 k-mesh, 15×15×15 k-mesh for the density of states, spin-polarised): 1.8 min on 16 vCPUs (AMD EPYC)."]}}